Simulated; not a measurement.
{"formula": "PbCrF4", "space_group": "I4/mcm", "property": "electric field gradients and quadrupole couplings", "method": {"name": "r²SCAN+U (U = 1 eV on Cr)", "program": "dft", "known_error": "In our tests on 74 crystals, none a known magnet or with a U, 83 quadrupole couplings lay typically 10% from the measured ones, but small ones can be far off, and in four salts with nearly degenerate d orbitals Fe's Mössbauer splittings were mostly 1.6 to 3 times too large."}, "notes": ["The gradients are for atoms at rest. Vzz is the tensor's principal value of largest size. A coupling is the size of eQVzz/h, for the isotope's tabulated quadrupole moment Q (Stone, IAEA, INDC(NDS)-0833, 2021).", "Spin–orbit coupling is left out, which can move the gradients at and beside Pb. In our tests it moved some heavy elements' by next to nothing, and Bi's in Bi₂Se₃ by over half.", "We haven't compared a gradient at Pb with measurement, so the known error doesn't cover it.", "The gradients are those of the magnetic state, whose order, uneven filling of the orbitals or slight distortion can give a site a gradient or an asymmetry that the structure's symmetry forbids. Where it makes a site's atoms differ, the largest is given. An NQR line leaves out the hyperfine field of that order, which would split it.", "The remaining notes are on the crystal's structure and ground state.", "In our tests on five chlorides and bromides, the gap in r²SCAN with a U was up to 1.5 eV too narrow. We have tested no fluoride, whose gap may be several eV too narrow.", "With spin–orbit coupling a gap in r²SCAN+U is usually too narrow, so it needn't be nearer the real one than the gap without.", "r²SCAN+U can choose the wrong magnetic order, or give one to a crystal that really has none."], "caution": "Some of these results are doubtful; see the notes after them.", "values": {"sites": {"Pb": {"Vzz_1e21_V_per_m2": 4.18, "asymmetry": 0.0}, "Cr": {"Vzz_1e21_V_per_m2": 1.03, "asymmetry": 0.75, "Vzz_axis": "at right angles to c", "isotope": "53Cr", "quadrupole_coupling_size_MHz": 3.73, "highest_NQR_line_MHz": 2.03}, "F": {"Vzz_1e21_V_per_m2": 5.11, "asymmetry": 0.82}}}, "structure": {"cell": {"a": 5.755, "c": 11.054}, "sites": [["Pb", "4a", 0, 0, 0.25], ["Cr", "4d", 0, 0.5, 0], ["F", "16l", 0.1746, 0.6746, 0.1235]], "relaxed_in": "r²SCAN+U (U = 1 eV on Cr)", "starting_structure": "a calculated one from the Alexandria database"}, "ground_state": {"method": "r²SCAN+U", "program": "dft", "energy_above_hull_meV_per_atom": 38, "magnetic_order": "ferromagnetic", "kind_of_order_is_decided_in_this_method": false}, "notes_on_the_results": {"notes": ["By Löwdin's projections, Cr's d orbitals hold 4.39 electrons, and dxy + dx²−y² − (dxz + dyz)/2 − dz² is −0.62, with z along the axis of Vzz. These counts move charge from anions to cations, so they compare only between sites with like neighbours, and to about 0.03 electron. A positive imbalance makes Vzz more positive, but uneven p orbitals, which aren't counted, often outweigh it.", "Where the asymmetry is near 1, Vzz's sign and axis say little.", "The remaining notes are on the crystal's structure and ground state.", "The crystal's relaxation began in space group C2/c with 12 atoms in the primitive cell, and ended within 0.03 Å of the higher symmetry of space group I4/mcm.", "The magnetic order is undecided, since the lowest states are too close to rank with confidence.", "The gap depends on the order: in r²SCAN+U and on the same k-points, another state, with opposed spins and no net moment, has a gap that is 0.14 eV wider.", "The electrons with a U may settle in several states, and this is the lowest that a search found in this cell."]}, "run_times": {"this_property": ["r²SCAN+U single point with electric field gradients (12 atoms, 240 k-points, spin-polarised): 27 s on 16 vCPUs (Intel Xeon).", "r²SCAN+U single point (12 atoms, 240 k-points, spin-polarised): 31 s on 16 vCPUs (Intel Xeon).", "Together these used 15 vCPU-minutes."]}}